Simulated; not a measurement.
{"material": "YIr2Si2", "structure_type": "ThCr2Si2 type", "space_group": "I4/mmm (139)", "method": "Plane-wave PAW DFT, on a perfect, fully ordered crystal. r²SCAN, PBEsol and RPBE each relaxed it at 0 K within its space group, and searched its primitive cell for a lower electronic or magnetic state. Each keeps its own lattice. The main method is r²SCAN, whose lattice and moments any further method takes, with no such search. Spin–orbit coupling is left out unless it's named. The linearised Boltzmann equation was solved with harmonic phonons and their couplings from density-functional perturbation theory. It leaves out thermal expansion, anharmonicity, defects, and scattering by other electrons or by spins. A mean resistivity is that of the mean conductivity. A mean free path is the Fermi surface's ρλ over the resistivity, unless it's weighted by the current.", "lab_check": "This method missed its lab check. At room temperature the main method differed from the measured phonon-limited resistivities of 10 compounds by a factor of 1.6 on average (7 too low). Studies of one compound can differ by 70%. It differed from 16 less certain values, most of which include defects' resistance, by a factor of 1.9 on average (15 too low).", "conventional_cell_by_method": {"r²SCAN": {"a_A": 4.0633, "c_A": 9.9299}, "PBEsol": {"a_A": 4.0382, "c_A": 9.9048}, "RPBE": {"a_A": 4.1005, "c_A": 10.0376}}, "primitive_cell_in_r²SCAN": {"vectors_A": [[-2.0317, 2.0317, 4.965], [2.0317, -2.0317, 4.965], [2.0317, 2.0317, -4.965]], "fractional_sites": [["Y", 0.0, 0.0, 0.0], ["Si", 0.6223, 0.6223, 0.0], ["Si", 0.3777, 0.3777, 0.0], ["Ir", 0.75, 0.25, 0.5], ["Ir", 0.25, 0.75, 0.5]]}, "by_method": {"r²SCAN": {"resistivity_uohm_cm": {"295 K": {"along a": 25.2, "along c": 11.1, "mean": 17.7}, "373 K": {"along a": 31.8, "along c": 14.2, "mean": 22.5}, "673 K": {"along a": 53.5, "along c": 24.3, "mean": 38.2}}, "at_295_K": {"mean_free_path_nm": {"along a": 8.38, "along c": 10.8}, "current_weighted_mean_free_path_nm": {"along a": 10.2, "along c": 11.8}}, "on_the_0_K_Fermi_surface": {"electron_phonon_coupling": 0.347, "transport_coupling": {"along a": 0.373, "along c": 0.339}, "log_mean_phonon_meV": 20.7, "squared_plasma_energy_eV2": {"along a": 14.9, "along c": 30.4}}}, "PBEsol": {"resistivity_uohm_cm": {"295 K": {"along a": 24.6, "along c": 10.8, "mean": 17.3}, "373 K": {"along a": 31.3, "along c": 13.9, "mean": 22.1}, "673 K": {"along a": 53.4, "along c": 24.3, "mean": 38.2}}, "at_295_K": {"mean_free_path_nm": {"along a": 8.14, "along c": 10.6}, "current_weighted_mean_free_path_nm": {"along a": 9.89, "along c": 11.7}}, "on_the_0_K_Fermi_surface": {"electron_phonon_coupling": 0.317, "transport_coupling": {"along a": 0.348, "along c": 0.311}, "log_mean_phonon_meV": 19.9, "squared_plasma_energy_eV2": {"along a": 14.8, "along c": 29.9}}}, "RPBE": {"resistivity_uohm_cm": {"295 K": {"along a": 27.7, "along c": 12.1, "mean": 19.4}, "373 K": {"along a": 34.9, "along c": 15.5, "mean": 24.6}, "673 K": {"along a": 58.5, "along c": 26.5, "mean": 41.7}}, "at_295_K": {"mean_free_path_nm": {"along a": 7.65, "along c": 9.86}, "current_weighted_mean_free_path_nm": {"along a": 9.32, "along c": 10.8}}, "on_the_0_K_Fermi_surface": {"electron_phonon_coupling": 0.335, "transport_coupling": {"along a": 0.365, "along c": 0.328}, "log_mean_phonon_meV": 19.2, "squared_plasma_energy_eV2": {"along a": 13.7, "along c": 27.9}}}, "r²SCAN with spin–orbit coupling": {"resistivity_uohm_cm": {"295 K": {"along a": 26.4, "along c": 11.8, "mean": 18.7}, "373 K": {"along a": 33.4, "along c": 15.0, "mean": 23.7}, "673 K": {"along a": 56.4, "along c": 25.9, "mean": 40.5}}, "at_295_K": {"mean_free_path_nm": {"along a": 8.15, "along c": 10.4}, "current_weighted_mean_free_path_nm": {"along a": 9.84, "along c": 11.2}}, "on_the_0_K_Fermi_surface": {"electron_phonon_coupling": 0.354, "transport_coupling": {"along a": 0.378, "along c": 0.346}, "log_mean_phonon_meV": 20.7, "squared_plasma_energy_eV2": {"along a": 14.1, "along c": 28.8}}}}, "mean_resistivity_at_295_K": {"range_across_methods_as_percent_of_their_mean": 12.0, "over_copper's_in_the_same_functional": {"r²SCAN": 10.7, "PBEsol": 10.7, "RPBE": 10.4, "r²SCAN with spin–orbit coupling": 11.3}}, "convergence_in_r²SCAN_at_295_K": {"meshes": {"electrons": [20, 20, 20], "phonons": [4, 4, 4], "scattering": [16, 16, 16]}, "compared_with": "only a scattering mesh of half the divisions", "largest_change_of_the_resistivity_along_an_axis_percent": -0.3}, "run_times": ["r²SCAN relaxation of the crystal, with a search for lower electronic states, in the DFT code (5 atoms): 859 s on 32 vCPUs (Intel Xeon).", "PBEsol relaxation of the crystal, with a search for lower electronic states, in the DFT code (5 atoms): 137 s on 32 vCPUs (AMD EPYC).", "RPBE relaxation of the crystal, with a search for lower electronic states, in the DFT code (5 atoms): 150 s on 32 vCPUs (AMD EPYC).", "r²SCAN phonons and phonon-limited resistivity, in the DFT code (5 atoms): 1,223 s on 32 vCPUs (AMD EPYC).", "PBEsol phonons and phonon-limited resistivity, in the DFT code, 2 runs (5 atoms): 564 to 711 s each on 32 vCPUs (AMD EPYC).", "RPBE phonons and phonon-limited resistivity, in the DFT code, 2 runs (5 atoms): 502 to 867 s each on 32 vCPUs (AMD EPYC).", "r²SCAN with spin–orbit coupling phonons and phonon-limited resistivity, in the DFT code, 2 runs (5 atoms): 505 to 560 s each on one H100.", "r²SCAN phonons and phonon-limited resistivity, in the DFT code (5 atoms): 147 s on one H100."]}